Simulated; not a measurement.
{"material": "amorphous Co₄₉Fe₄₀Hf₁₁", "nominal_atomic_percent": {"Co": 49.0, "Fe": 40.0, "Hf": 11.0}, "how_its_cells_were_made": "The learned potential PET-OMat-S 1.0 cooled 4 melts of about 100 atoms (starting temperature 1700 to 2100 K) at 13 to 49 K/ps, with its pressure corrected to DFT's, to 45% of their starting temperature, and then to 300 K in a few ps. VASP, in r²SCAN at one k-point, with collinear spin from a ferromagnetic start, then relaxed each glass's atoms and volume at 0 K. So fast a quench leaves more disorder than a real glass has, and the composition may really crystallise or unmix.", "cell": "Number 2 of 4. One cell's values scatter about the glass's.", "atoms_in_the_cell": {"Co": 50, "Fe": 41, "Hf": 11}, "structure": {"method": "A learned potential's quench, relaxed in r²SCAN by VASP.", "cubic_cell_side_angstrom": 10.825, "positions_angstrom": {"Co": [[1.49, 0.29, 4.38], [10.25, 5.63, 4.41], [6.71, 3.12, 5.62], [9.98, 8.46, 1.33], [4.98, 7.58, 2.42], [9.27, 6.82, 10.58], [1.65, 4.33, 7.01], [4.97, 10.07, 6.6], [3.67, 5.4, 6.16], [2.44, 10.05, 10.27], [3.0, 9.12, 2.89], [2.13, 2.59, 3.14], [2.41, 0.47, 1.78], [6.83, 7.39, 3.99], [8.98, 3.44, 5.96], [5.09, 10.36, 2.24], [9.1, 10.52, 2.0], [5.36, 3.93, 7.39], [6.15, 3.35, 3.38], [5.72, 3.61, 0.86], [2.55, 5.15, 0.03], [1.84, 4.7, 4.48], [7.78, 2.68, 7.99], [2.89, 6.96, 1.56], [10.37, 3.59, 7.83], [10.03, 4.43, 0.45], [6.46, 5.65, 2.5], [8.01, 3.06, 10.49], [3.71, 0.36, 4.14], [7.1, 6.91, 9.55], [8.02, 3.77, 2.03], [8.44, 9.14, 9.92], [3.05, 7.32, 7.55], [6.79, 10.7, 8.14], [5.23, 7.64, 6.05], [1.32, 4.79, 2.03], [1.43, 6.48, 5.96], [7.12, 9.4, 5.67], [1.52, 8.82, 1.1], [8.88, 4.85, 9.12], [3.12, 2.99, 0.97], [0.74, 8.28, 7.6], [4.4, 1.01, 0.31], [9.09, 7.17, 8.22], [10.33, 2.24, 9.71], [4.49, 1.95, 2.55], [0.62, 6.58, 0.66], [9.66, 1.33, 7.33], [10.48, 8.2, 5.49], [1.27, 1.72, 7.83]], "Fe": [[3.01, 0.72, 6.42], [0.39, 9.68, 3.04], [9.66, 10.5, 4.77], [4.23, 0.43, 8.8], [4.14, 9.01, 0.64], [0.05, 8.58, 9.87], [4.22, 3.31, 9.84], [5.8, 5.35, 5.17], [9.07, 8.22, 3.57], [0.86, 2.66, 0.98], [3.31, 2.8, 7.71], [8.24, 7.25, 5.83], [3.63, 6.94, 4.32], [7.56, 5.15, 7.08], [8.08, 4.91, 4.31], [8.51, 0.7, 9.72], [2.18, 1.45, 10.03], [0.2, 0.07, 0.55], [0.63, 10.62, 6.47], [5.92, 0.98, 4.38], [0.23, 10.79, 8.99], [3.32, 5.24, 8.64], [1.51, 3.59, 9.45], [9.32, 6.07, 2.18], [5.4, 6.27, 7.88], [7.58, 5.37, 0.46], [2.44, 9.78, 8.06], [9.41, 2.0, 1.19], [0.08, 1.23, 2.85], [6.1, 10.03, 10.25], [5.45, 1.6, 7.01], [5.15, 9.16, 4.24], [6.14, 1.86, 9.53], [4.64, 8.68, 8.8], [2.52, 7.62, 9.91], [10.37, 3.71, 3.01], [7.43, 10.15, 3.52], [10.05, 5.66, 6.65], [6.86, 8.31, 7.78], [6.43, 4.46, 9.34], [7.7, 0.85, 6.09]], "Hf": [[2.53, 8.93, 5.49], [4.91, 6.26, 0.03], [3.93, 4.83, 2.71], [8.48, 1.98, 3.84], [0.53, 2.53, 5.4], [7.25, 8.25, 1.32], [3.92, 2.97, 5.12], [1.02, 7.14, 3.28], [0.57, 5.98, 8.96], [9.18, 9.6, 7.42], [6.88, 1.16, 1.32]]}}, "density": {"method": "The volume that VASP's r²SCAN gave after the learned potential's quench.", "known_error": "Against 31 measured amorphous metals it was 3% high on average, and its root-mean-square error in a change was 9%.", "g_per_cm3": 9.42}}